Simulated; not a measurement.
{"series": "Wet etching of SiH₂(GeH₃)–GeH₃, with 4 further water molecules", "what_changes": "the etchant", "about": "These values are gathered from the members' own records, and the series may have further members that aren't given here. A pair of members is compared in the methods that have both. The methods disagree on it if two put it in opposite orders, each by more than any stated margin, and it's otherwise too close to tell if one is within that margin. Signs are counted likewise. A percentage is null where the mean size is within the margin. Agreement between methods doesn't show that they're right.", "quantities": [{"quantity": "the free-energy barrier at 25 °C, in kJ/mol, as the largest rise from the separate reactants, their complex or an intermediate", "methods_and_checks": ["Each cluster is a free molecule, whose name gives the bond that breaks after a dash, or as atoms 1 and 2 of its SMILES, and one step's rate isn't a film's etch rate. The functionals' values are def2-TZVPD single points by PySCF 2.15.1, in SMD water unless another continuum is named, on B3LYP-D4's structures, which a learned potential proposed, and with B3LYP-D4's vibrations. Any CCSD(T) is Psi4 1.11's DLPNO, with MP2's correction to the basis limit and ωB97M-V's solvation. The separate reactants are the cluster alone, and the etchant with its waters, each at 1 mol/L but for water, which is pure. Every method's barrier is along the path whose top is the lowest found by ωB97M-V, though it may start from a minimum beside that path, and every method's highest free energy is on that same path, which needn't be the lowest by the other methods. These calculations missed their check against measurements. ωB97M-V's barriers are 13 kJ/mol (17%) off on average for molecules in water, and order 49 of 53 clearly different pairs rightly, but its differences are about as far off as the measured ones are large. Against films' etch rates it's 27 kJ/mol (30%) off for Si, Ge and their compounds, and 44 (54%) too low for metals' oxides. It orders only 24 of 35 clear pairs of films rightly, and wrongly makes nitride faster than silica in dilute HF, and Ge slower than Si in H₂O₂.", {"for": ["OH⁻"], "about": "Water's own path also runs in such a bath, so a barrier above water's doesn't mean that this etchant slows the step."}, {"for": ["H₂O₂, as an oxidant", "HO₂⁻, as an oxidant"], "about": "In our oxidations by peroxides, ωB97M-V is on average 14 kJ/mol (about 12% of the barrier) above CCSD(T) at 100 highest saddles whose O–O is over 1.7 Å, by up to 49, but on average level with it at 292 shorter ones. So a barrier with a long O–O is probably too high, and its choice between two mechanisms with unlike O–O lengths is unreliable."}, {"for": ["H₂O₂, as an oxidant", "HO₂⁻, as an oxidant"], "about": "The products' complex is the lowest oxidised form that was found, which may lie further steps beyond the last saddle."}], "members": [{"member": "water", "note": "Direct.", "ωB97M-V": 119.2, "PBE0-D3(BJ)": 123.9, "r²SCAN-D4": 115.8, "LC-ωPBE-D3(BJ)": 138.0, "ωB97M-V in C-PCM": 130.6}, {"member": "OH⁻", "note": "Associative.", "ωB97M-V": 57.3, "PBE0-D3(BJ)": 57.7, "r²SCAN-D4": 57.9, "LC-ωPBE-D3(BJ)": 62.9, "ωB97M-V in C-PCM": 47.5}, {"member": "HF", "note": "Associative. Its record lists a doubt.", "ωB97M-V": 92.5, "PBE0-D3(BJ)": 101.0, "r²SCAN-D4": 94.3, "LC-ωPBE-D3(BJ)": 114.3, "ωB97M-V in C-PCM": 109.5}, {"member": "F⁻", "note": "Associative.", "ωB97M-V": 95.6, "PBE0-D3(BJ)": 100.7, "r²SCAN-D4": 89.4, "LC-ωPBE-D3(BJ)": 114.0, "ωB97M-V in C-PCM": 79.1}, {"member": "HF₂⁻", "note": "Associative.", "ωB97M-V": 88.6, "PBE0-D3(BJ)": 97.3, "r²SCAN-D4": 86.8, "LC-ωPBE-D3(BJ)": 114.0, "ωB97M-V in C-PCM": 86.8}, {"member": "H₂O₂, as an oxidant", "note": "Oxidation in one step.", "ωB97M-V": 129.0, "PBE0-D3(BJ)": 112.8, "r²SCAN-D4": 82.4, "LC-ωPBE-D3(BJ)": 147.1, "ωB97M-V in C-PCM": 141.8}, {"member": "HO₂⁻, as an oxidant", "note": "Oxidation in several steps.", "ωB97M-V": 69.1, "PBE0-D3(BJ)": 58.5, "r²SCAN-D4": 51.5, "LC-ωPBE-D3(BJ)": 96.1, "ωB97M-V in C-PCM": 54.5}], "agreement": {"margin": 4.0, "all methods": {"on_each_member's_sign": {"agree": 7, "disagree": 0}, "on_each_pair's_order": {"agree": 13, "disagree": 6, "too_close_to_tell": 2}}, "PBE0-D3(BJ) against ωB97M-V": {"on_each_member's_sign": {"agree": 7, "disagree": 0}, "on_each_pair's_order": {"agree": 16, "disagree": 1, "too_close_to_tell": 4}, "mean_difference": 0.0857, "mean_absolute_difference_as_percent_of_the_mean_size": 8.3, "mean_absolute_difference_in_changes_between_members_as_percent_of_their_mean_size": 36.5}, "r²SCAN-D4 against ωB97M-V": {"on_each_member's_sign": {"agree": 7, "disagree": 0}, "on_each_pair's_order": {"agree": 13, "disagree": 5, "too_close_to_tell": 3}, "mean_difference": -10.5, "mean_absolute_difference_as_percent_of_the_mean_size": 12.0, "mean_absolute_difference_in_changes_between_members_as_percent_of_their_mean_size": 57.7}, "LC-ωPBE-D3(BJ) against ωB97M-V": {"on_each_member's_sign": {"agree": 7, "disagree": 0}, "on_each_pair's_order": {"agree": 18, "disagree": 0, "too_close_to_tell": 3}, "mean_difference": 19.3, "mean_absolute_difference_as_percent_of_the_mean_size": 20.7, "mean_absolute_difference_in_changes_between_members_as_percent_of_their_mean_size": 25.5}, "ωB97M-V in C-PCM against ωB97M-V": {"on_each_member's_sign": {"agree": 7, "disagree": 0}, "on_each_pair's_order": {"agree": 18, "disagree": 1, "too_close_to_tell": 2}, "mean_difference": -0.214, "mean_absolute_difference_as_percent_of_the_mean_size": 12.9, "mean_absolute_difference_in_changes_between_members_as_percent_of_their_mean_size": 54.8}}}, {"quantity": "the path's highest free energy above the separate reactants at 25 °C, in kJ/mol", "methods_and_checks": ["Each cluster is a free molecule, whose name gives the bond that breaks after a dash, or as atoms 1 and 2 of its SMILES, and one step's rate isn't a film's etch rate. The functionals' values are def2-TZVPD single points by PySCF 2.15.1, in SMD water unless another continuum is named, on B3LYP-D4's structures, which a learned potential proposed, and with B3LYP-D4's vibrations. Any CCSD(T) is Psi4 1.11's DLPNO, with MP2's correction to the basis limit and ωB97M-V's solvation. The separate reactants are the cluster alone, and the etchant with its waters, each at 1 mol/L but for water, which is pure. Every method's barrier is along the path whose top is the lowest found by ωB97M-V, though it may start from a minimum beside that path, and every method's highest free energy is on that same path, which needn't be the lowest by the other methods. These calculations missed their check against measurements. ωB97M-V's barriers are 13 kJ/mol (17%) off on average for molecules in water, and order 49 of 53 clearly different pairs rightly, but its differences are about as far off as the measured ones are large. Against films' etch rates it's 27 kJ/mol (30%) off for Si, Ge and their compounds, and 44 (54%) too low for metals' oxides. It orders only 24 of 35 clear pairs of films rightly, and wrongly makes nitride faster than silica in dilute HF, and Ge slower than Si in H₂O₂.", {"for": ["OH⁻"], "about": "Water's own path also runs in such a bath, so a barrier above water's doesn't mean that this etchant slows the step."}, {"for": ["H₂O₂, as an oxidant", "HO₂⁻, as an oxidant"], "about": "In our oxidations by peroxides, ωB97M-V is on average 14 kJ/mol (about 12% of the barrier) above CCSD(T) at 100 highest saddles whose O–O is over 1.7 Å, by up to 49, but on average level with it at 292 shorter ones. So a barrier with a long O–O is probably too high, and its choice between two mechanisms with unlike O–O lengths is unreliable."}, {"for": ["H₂O₂, as an oxidant", "HO₂⁻, as an oxidant"], "about": "The products' complex is the lowest oxidised form that was found, which may lie further steps beyond the last saddle."}], "members": [{"member": "water", "ωB97M-V": 119.2, "PBE0-D3(BJ)": 123.9, "r²SCAN-D4": 115.8, "LC-ωPBE-D3(BJ)": 138.0, "ωB97M-V in C-PCM": 130.6}, {"member": "OH⁻", "ωB97M-V": 57.3, "PBE0-D3(BJ)": 57.7, "r²SCAN-D4": 57.9, "LC-ωPBE-D3(BJ)": 62.9, "ωB97M-V in C-PCM": 47.5}, {"member": "HF", "ωB97M-V": 92.5, "PBE0-D3(BJ)": 101.0, "r²SCAN-D4": 94.3, "LC-ωPBE-D3(BJ)": 114.3, "ωB97M-V in C-PCM": 109.5}, {"member": "F⁻", "ωB97M-V": 95.6, "PBE0-D3(BJ)": 100.7, "r²SCAN-D4": 89.4, "LC-ωPBE-D3(BJ)": 114.0, "ωB97M-V in C-PCM": 79.1}, {"member": "HF₂⁻", "ωB97M-V": 88.6, "PBE0-D3(BJ)": 97.3, "r²SCAN-D4": 86.8, "LC-ωPBE-D3(BJ)": 114.0, "ωB97M-V in C-PCM": 86.8}, {"member": "H₂O₂, as an oxidant", "ωB97M-V": 129.0, "PBE0-D3(BJ)": 112.8, "r²SCAN-D4": 82.4, "LC-ωPBE-D3(BJ)": 147.1, "ωB97M-V in C-PCM": 141.8}, {"member": "HO₂⁻, as an oxidant", "ωB97M-V": 69.1, "PBE0-D3(BJ)": 58.5, "r²SCAN-D4": 51.5, "LC-ωPBE-D3(BJ)": 96.1, "ωB97M-V in C-PCM": 54.5}], "agreement": {"margin": 4.0, "all methods": {"on_each_member's_sign": {"agree": 7, "disagree": 0}, "on_each_pair's_order": {"agree": 13, "disagree": 6, "too_close_to_tell": 2}}, "PBE0-D3(BJ) against ωB97M-V": {"on_each_member's_sign": {"agree": 7, "disagree": 0}, "on_each_pair's_order": {"agree": 16, "disagree": 1, "too_close_to_tell": 4}, "mean_difference": 0.0857, "mean_absolute_difference_as_percent_of_the_mean_size": 8.3, "mean_absolute_difference_in_changes_between_members_as_percent_of_their_mean_size": 36.5}, "r²SCAN-D4 against ωB97M-V": {"on_each_member's_sign": {"agree": 7, "disagree": 0}, "on_each_pair's_order": {"agree": 13, "disagree": 5, "too_close_to_tell": 3}, "mean_difference": -10.5, "mean_absolute_difference_as_percent_of_the_mean_size": 12.0, "mean_absolute_difference_in_changes_between_members_as_percent_of_their_mean_size": 57.7}, "LC-ωPBE-D3(BJ) against ωB97M-V": {"on_each_member's_sign": {"agree": 7, "disagree": 0}, "on_each_pair's_order": {"agree": 18, "disagree": 0, "too_close_to_tell": 3}, "mean_difference": 19.3, "mean_absolute_difference_as_percent_of_the_mean_size": 20.7, "mean_absolute_difference_in_changes_between_members_as_percent_of_their_mean_size": 25.5}, "ωB97M-V in C-PCM against ωB97M-V": {"on_each_member's_sign": {"agree": 7, "disagree": 0}, "on_each_pair's_order": {"agree": 18, "disagree": 1, "too_close_to_tell": 2}, "mean_difference": -0.214, "mean_absolute_difference_as_percent_of_the_mean_size": 12.9, "mean_absolute_difference_in_changes_between_members_as_percent_of_their_mean_size": 54.8}}}, {"quantity": "the free energy of the whole reaction with the neutral reagent, between separate molecules with no explicit water at 25 °C, in kJ/mol", "methods_and_checks": ["Each cluster is a free molecule, whose name gives the bond that breaks after a dash, or as atoms 1 and 2 of its SMILES, and one step's rate isn't a film's etch rate. The functionals' values are def2-TZVPD single points by PySCF 2.15.1, in SMD water unless another continuum is named, on B3LYP-D4's structures, which a learned potential proposed, and with B3LYP-D4's vibrations. Any CCSD(T) is Psi4 1.11's DLPNO, with MP2's correction to the basis limit and ωB97M-V's solvation. The separate reactants are the cluster alone, and the etchant with its waters, each at 1 mol/L but for water, which is pure.", "Against eight measured equilibria, ωB97M-V's net reactions are 28 kJ/mol (109%) too favourable for the four in which HF replaces a borate's OH, and 6 (47%) off on average for the rest.", {"for": ["HF"], "about": "Against the NBS tables (Wagman et al., J. Phys. Chem. Ref. Data 11, Suppl. 2, 1982), ωB97M-V in SMD hydrates a lone HF 14 kJ/mol (43%) too weakly, and a water 4 kJ/mol (16%) too strongly, which by itself makes the side with HF too high."}], "members": [{"member": "water", "ωB97M-V": -59.7, "PBE0-D3(BJ)": -43.1, "r²SCAN-D4": -55.2, "LC-ωPBE-D3(BJ)": -50.8, "CCSD(T)": -54.7, "ωB97M-V in C-PCM": -63.8}, {"member": "HF", "ωB97M-V": -91.7, "PBE0-D3(BJ)": -72.5, "r²SCAN-D4": -87.4, "LC-ωPBE-D3(BJ)": -81.4, "CCSD(T)": -86.2, "ωB97M-V in C-PCM": -91.9}, {"member": "H₂O₂, as an oxidant", "ωB97M-V": -418.2, "PBE0-D3(BJ)": -396.6, "r²SCAN-D4": -407.6, "LC-ωPBE-D3(BJ)": -411.7, "CCSD(T)": -424.5, "ωB97M-V in C-PCM": -415.4}], "agreement": {"margin": 4.0, "all methods": {"on_each_member's_sign": {"agree": 3, "disagree": 0}, "on_each_pair's_order": {"agree": 3, "disagree": 0}}, "PBE0-D3(BJ) against ωB97M-V": {"on_each_member's_sign": {"agree": 3, "disagree": 0}, "on_each_pair's_order": {"agree": 3, "disagree": 0}, "mean_difference": 19.1, "mean_absolute_difference_as_percent_of_the_mean_size": 10.1, "mean_absolute_difference_in_changes_between_members_as_percent_of_their_mean_size": 1.4}, "r²SCAN-D4 against ωB97M-V": {"on_each_member's_sign": {"agree": 3, "disagree": 0}, "on_each_pair's_order": {"agree": 3, "disagree": 0}, "mean_difference": 6.47, "mean_absolute_difference_as_percent_of_the_mean_size": 3.4, "mean_absolute_difference_in_changes_between_members_as_percent_of_their_mean_size": 1.8}, "LC-ωPBE-D3(BJ) against ωB97M-V": {"on_each_member's_sign": {"agree": 3, "disagree": 0}, "on_each_pair's_order": {"agree": 3, "disagree": 0}, "mean_difference": 8.57, "mean_absolute_difference_as_percent_of_the_mean_size": 4.5, "mean_absolute_difference_in_changes_between_members_as_percent_of_their_mean_size": 1.1}, "CCSD(T) against ωB97M-V": {"on_each_member's_sign": {"agree": 3, "disagree": 0}, "on_each_pair's_order": {"agree": 3, "disagree": 0}, "mean_difference": 1.4, "mean_absolute_difference_as_percent_of_the_mean_size": 2.9, "mean_absolute_difference_in_changes_between_members_as_percent_of_their_mean_size": 3.3}, "ωB97M-V in C-PCM against ωB97M-V": {"on_each_member's_sign": {"agree": 3, "disagree": 0}, "on_each_pair's_order": {"agree": 3, "disagree": 0}, "mean_difference": -0.5, "mean_absolute_difference_as_percent_of_the_mean_size": 1.2, "mean_absolute_difference_in_changes_between_members_as_percent_of_their_mean_size": 1.9}}}]}